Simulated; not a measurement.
{"formula": "Ba2Ca2Cu3HgO8", "space_group": "P4/mmm", "property": "band gap", "method": {"name": "HSE06, without phonons or spin–orbit coupling, but for the values that name the coupling", "program": "dft", "known_error": "In our tests on nine magnetic oxides of copper, HSE06's gap was always wider than the measured one, by 1.4 eV on average."}, "notes": ["Whether the gap is direct is judged in the zone of the magnetic cell, which is twice as large as the crystal's primitive cell and folds its bands.", "That is with the moments along c, and is only an estimate, since a magnet's band edges may be other states in the two methods.", "The remaining notes are on the crystal's structure and ground state.", "r²SCAN binds monovalent Cu in oxides too weakly against divalent Cu and the metal, by about 0.1 eV for each Cu atom in our test against measurement. So it makes Cu₂O unstable against CuO and Cu, though the real one is stable.", "r²SCAN can choose the wrong magnetic order, or give one to a crystal that really has none."], "values": {"band_gap_eV": 1.37, "gap_type": "indirect", "least_direct_gap_eV": 2.23, "band_gap_with_spin_orbit_eV": 1.37, "sizes_of_the_largest_moments_within_atomic_spheres_μB": {"Cu": 0.65}}, "structure": {"cell": {"a": 3.855, "c": 15.995}, "sites": [["Ba", "2g", 0, 0, 0.3158], ["Ca", "2g", 0, 0, 0.0988], ["Cu", "1c", 0.5, 0.5, 0], ["Cu", "2h", 0.5, 0.5, 0.1925], ["Hg", "1d", 0.5, 0.5, 0.5], ["O", "2f", 0, 0.5, 0], ["O", "2h", 0.5, 0.5, 0.3765], ["O", "4i", 0, 0.5, 0.1959]], "relaxed_in": "r²SCAN", "starting_structure": "a calculated one from the Materials Project"}, "ground_state": {"method": "r²SCAN", "program": "dft", "energy_above_hull_meV_per_atom": 2, "band_gap_eV": 0.15, "band_gap_with_spin_orbit_eV": 0.15, "magnetic_order": "antiferromagnetic"}, "notes_on_the_results": {"notes": ["Spin–orbit coupling doesn't change the gap in r²SCAN on this structure, and so is taken not to change HSE06's."]}, "run_times": {"this_property": ["HSE06 single point with band energies, 2 runs (32 atoms, 16 k-points, bands at 3 k-points, spin-polarised): 61 to 89 s each on 16 vCPUs (AMD EPYC)."]}}